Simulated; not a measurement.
{"formula": "ZrMoP", "space_group": "P-62m", "property": "phonon spectrum", "method": {"name": "harmonic phonons by finite displacements in r²SCAN", "program": "The DFT code for the forces and phonopy 4.13 for the interpolation, with our own scripts for the force constants and sums", "known_error": "In our tests on crystals that r²SCAN makes metals without moments, the entropy at 298 K was typically 2% from the measured one and at worst 13% too low (13 crystals), the highest optical frequency at Γ, without any longitudinal shift, typically 4% and at worst 14% (14), and the zone's boundary wasn't tested."}, "notes": ["The force constants are from frozen waves at 6 distinct wavevectors, on a superlattice that is at least 13 Å across.", "The electrons are smeared by 0.15 eV, which weakens any anomaly that comes from the Fermi surface.", "The sums over the modes are given whether or not the crystal survives to each temperature, and leave out anharmonicity, thermal expansion and the electrons' part.", "The k-points can move a metal's low modes far: in our tests a denser mesh raised one by half in one metal, and made a large imaginary one real in another.", "An instability that the Fermi surface causes between the calculated wavevectors could be missed, as could a weak one to a uniform strain.", "The Debye temperature is that of a Debye spectrum with the same mean frequency, and can lie far from the usual one, which rests on the sound waves.", "The dispersion's lines are in the reciprocal axes of the conventional cell, and run from Γ up to the wave that doubles the primitive cell. A point with * is interpolated, which is least sure for the lowest branches, and can make a real mode imaginary."], "structure": {"cell": {"a": 6.938, "c": 3.445}, "sites": [["Zr", "3f", 0.4034, 0, 0], ["Mo", "3g", 0.7485, 0, 0.5], ["P", "1a", 0, 0, 0], ["P", "2d", "1/3", "2/3", 0.5]], "relaxed_in": "r²SCAN", "starting_structure": "a calculated one from the Materials Project"}, "values": {"has_imaginary_modes": false, "highest_frequency_cm-1": 435, "optical_frequencies_at_gamma_cm-1": [136, 136, 168, 176, 177, 177, 184, 186, 186, 195, 209, 209, 217, 217, 265, 296, 313, 332, 332, 340, 340, 386, 386, 391], "frequencies_at_zone_boundary_cm-1": {"M": [98, 99, 109, 117, 144, 157, 162, 162, 181, 181, 184, 188, 194, 197, 206, 219, 226, 265, 307, 311, 331, 335, 336, 339, 383, 387, 393], "A": [142, 155, 155, 158, 158, 177, 184, 184, 192, 192, 193, 193, 200, 202, 222, 249, 249, 263, 317, 317, 341, 341, 350, 351, 359, 359, 430], "L": [142, 144, 156, 162, 164, 171, 177, 178, 186, 192, 193, 197, 207, 213, 224, 240, 243, 250, 320, 330, 340, 342, 348, 351, 357, 358, 435]}, "dispersion_cm-1": {"(ζ, 0, 0)": {"ζ = 0": [0, 0, 0, 136, 136, 168, 176, 177, 177, 184, 186, 186, 195, 209, 209, 217, 217, 265, 296, 313, 332, 332, 340, 340, 386, 386, 391], "ζ = 1/4*": [53, 60, 93, 128, 140, 153, 167, 174, 178, 182, 186, 192, 194, 206, 210, 214, 222, 266, 301, 312, 333, 334, 336, 339, 384, 386, 392], "ζ = 1/2": [98, 99, 109, 117, 144, 157, 162, 162, 181, 181, 184, 188, 194, 197, 206, 219, 226, 265, 307, 311, 331, 335, 336, 339, 383, 387, 393]}, "(ζ, ζ, 0)": {"ζ = 0": [0, 0, 0, 136, 136, 168, 176, 177, 177, 184, 186, 186, 195, 209, 209, 217, 217, 265, 296, 313, 332, 332, 340, 340, 386, 386, 391], "ζ = 1/3*": [109, 118, 118, 120, 131, 131, 162, 162, 181, 189, 192, 194, 194, 202, 202, 216, 216, 262, 309, 309, 331, 333, 333, 344, 385, 385, 393], "ζ = 1/2": [98, 99, 109, 117, 144, 157, 162, 162, 181, 181, 184, 188, 194, 197, 206, 219, 226, 265, 307, 311, 331, 335, 336, 339, 383, 387, 393]}, "(0, 0, ζ)": {"ζ = 0": [0, 0, 0, 136, 136, 168, 176, 177, 177, 184, 186, 186, 195, 209, 209, 217, 217, 265, 296, 313, 332, 332, 340, 340, 386, 386, 391], "ζ = 1/4": [100, 100, 146, 159, 159, 164, 171, 171, 181, 187, 187, 192, 203, 206, 206, 234, 234, 261, 324, 327, 327, 334, 340, 340, 376, 376, 413], "ζ = 1/2": [142, 155, 155, 158, 158, 177, 184, 184, 192, 192, 193, 193, 200, 202, 222, 249, 249, 263, 317, 317, 341, 341, 350, 351, 359, 359, 430]}}, "density_of_states": {"bin_width_cm-1": 25, "percent_of_modes": [0, 0, 1, 1, 3, 9, 12, 19, 12, 6, 3, 0, 5, 17, 4, 5, 1, 1]}, "mean_frequency_cm-1": 237, "mean_frequency_by_element_cm-1": {"Zr": 181, "Mo": 205, "P": 327}, "debye_temperature_of_the_mean_frequency_K": 455, "widest_gap_cm-1": 30, "branch_groups": [{"branches": 18, "range_cm-1": [0, 266], "kinetic_energy_percent": {"Zr": 47, "Mo": 47}}, {"branches": 9, "range_cm-1": [296, 435], "kinetic_energy_percent": {"P": 87}}], "zero_point_energy_meV_per_atom": 44.2, "vibrational_free_energy_meV_per_atom": {"50 K": 44, "100 K": 42, "200 K": 31, "298 K": 10, "600 K": -96, "1000 K": -295}, "vibrational_entropy_J_per_K_mol_atoms": {"50 K": 1.0, "100 K": 5.7, "200 K": 16.5, "298 K": 24.8, "600 K": 41.2, "1000 K": 53.7}, "isochoric_heat_capacity_J_per_K_mol_atoms": {"50 K": 3.1, "100 K": 11.2, "200 K": 19.4, "298 K": 22.2, "600 K": 24.2, "1000 K": 24.7}, "isochoric_specific_heat_at_298_K_J_per_g_K": 0.305, "mean_on_site_force_constant_N_per_m": {"Zr": 190, "Mo": 258, "P": 203}, "rms_displacement_along_one_axis_at_298_K_Å": {"Zr": 0.058, "Mo": 0.052, "P": 0.06}, "rms_displacement_along_one_axis_at_0_K_Å": {"Zr": 0.033, "Mo": 0.031, "P": 0.043}, "rms_displacement_by_axis_at_298_K_Å": {"Zr": {"c": 0.054, "perpendicular to c": 0.06}, "Mo": {"c": 0.056, "perpendicular to c": 0.049}, "P": {"c": 0.058, "perpendicular to c": 0.061}}}, "ground_state": {"method": "r²SCAN", "program": "dft", "energy_above_hull_meV_per_atom": 0, "magnetic_order": "none"}, "notes_on_the_results": {"notes": ["The zone's boundary is listed only where a wave doubles the cell. The softest mode there has 71% of its kinetic energy on Zr, 15% on Mo and 14% on P, and moves the atoms mostly perpendicular to c. Zr moves furthest."]}, "run_times": {"this_property": ["r²SCAN single point (9 atoms, 768 k-points): 27 s on 4 vCPUs (AMD EPYC).", "r²SCAN single point, 39 runs: from 26 s (9 atoms, 768 k-points) to 2.5 min (36 atoms, 192 k-points) on 16 vCPUs, summing to 48 min.", "phonopy, phonon spectrum and thermal properties from given force constants (9 atoms): 1 s on 4 vCPUs (AMD EPYC).", "phonopy, phonon density of states from given force constants (9 atoms): 1 s on 4 vCPUs (AMD EPYC).", "phonopy, phonon dispersion from given force constants (9 atoms): 2 s on 4 vCPUs (AMD EPYC).", "Together these used 13 vCPU-hours."]}}